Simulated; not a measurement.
{"formula": "HfZrTiNi2Pd2As4", "space_group": "Pm", "property": "Bader charges", "method": {"name": "r²SCAN, with Bader's analysis of the density", "program": "our DFT code", "known_error": "In our tests on over 100 crystals, our DFT code's and VASP's mean charges of an element differed by 0.01 e in the median, and by about 0.3 e at most, in perchlorates, where our DFT code's match a calculation with all the electrons."}, "notes": ["Sites are numbered by element in the order of the structure's list, and are given only where an element's atoms differ by 0.05 e or more.", "A Bader charge is not an oxidation state: in a salt it's usually smaller, and in an alloy it also counts how the atoms share the space.", "Our own script averages the atoms' charges, and gives any maximum of the density on a bond between two like atoms of a non-metal or metalloid to those atoms.", "Electrons between the atoms, as in an electride, count as an atom's unless the density has a maximum there.", "The values leave out spin–orbit coupling."], "values": {"mean_charges_e": {"Hf": 1.72, "Zr": 1.7, "Ti": 1.44, "Ni": -0.19, "Pd": -0.48, "As": -0.88}, "charges_of_unlike_sites_e": {"Pd1": -0.4, "Pd2": -0.55, "As1": -0.76, "As2": -0.78, "As3": -1.1, "As4": -0.88}, "mean_basin_volumes_Å3": {"Hf": 13.8, "Zr": 13.5, "Ti": 10.6, "Ni": 12.7, "Pd": 18.2, "As": 20.8}}, "structure": {"cell": {"a": 6.491, "b": 3.834, "c": 7.342, "beta": 91.04}, "sites": [["Hf", "1a", 0, 0, 0], ["Zr", "1b", 0.4447, 0.5, 0.5124], ["Ti", "1a", 0.5144, 0, 0.1265], ["Ni", "1a", 0.5968, 0, 0.7693], ["Ni", "1b", 0.3549, 0.5, 0.8782], ["Pd", "1a", 0.1187, 0, 0.3836], ["Pd", "1b", 0.819, 0.5, 0.256], ["As", "1a", 0.222, 0, 0.7118], ["As", "1a", 0.7269, 0, 0.4592], ["As", "1b", 0.2398, 0.5, 0.1784], ["As", "1b", 0.7214, 0.5, 0.9161]], "relaxed_in": "r²SCAN", "starting_structure": "a calculated one from the Open Quantum Materials Database"}, "ground_state": {"method": "r²SCAN", "program": "our DFT code", "energy_above_hull_meV_per_atom": 21, "magnetic_order": "none"}, "run_times": {"this_property": ["Our DFT code, r²SCAN single point with Bader charges (11 atoms, 480 k-points): 43 s on 16 vCPUs (Intel Xeon)."]}}